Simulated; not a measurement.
{"formula": "SrPdCr2O8", "space_group": "P-3", "property": "Bader charges", "method": {"name": "r²SCAN, with Bader's analysis of the density", "program": "our DFT code", "known_error": "In our tests on over 100 crystals, our DFT code's and VASP's mean charges of an element differed by 0.01 e in the median, and by about 0.3 e at most, in perchlorates, where our DFT code's match a calculation with all the electrons."}, "notes": ["A Bader charge is not an oxidation state: in a salt it's usually smaller, and in an alloy it also counts how the atoms share the space.", "Our own script averages the atoms' charges, and gives any maximum of the density on a bond between two like atoms of a non-metal or metalloid to those atoms.", "The remaining notes are on the crystal's structure and ground state.", "r²SCAN can choose the wrong magnetic order, or give one to a crystal that really has none."], "caution": "The crystal's structure or ground state is in some doubt; see the notes after the results.", "values": {"mean_charges_e": {"Sr": 1.71, "Pd": 1.33, "Cr": 2.17, "O": -0.92}, "mean_basin_volumes_Å3": {"Sr": 17.3, "Pd": 14.0, "Cr": 7.3, "O": 15.7}}, "structure": {"cell": {"a": 5.335, "c": 7.07}, "sites": [["Sr", "1a", 0, 0, 0], ["Pd", "1b", 0, 0, 0.5], ["Cr", "2d", "1/3", "2/3", 0.2311], ["O", "2d", "1/3", "2/3", 1.0019], ["O", "6g", 0.0964, 0.3356, 0.3013]], "relaxed_in": "r²SCAN", "starting_structure": "a calculated one from the Alexandria database"}, "ground_state": {"method": "r²SCAN", "program": "our DFT code", "energy_above_hull_meV_per_atom": 65, "magnetic_order": "ferromagnetic", "kind_of_order_is_decided_in_this_method": false}, "notes_on_the_results": {"notes": ["The remaining notes are on the crystal's structure and ground state.", "The magnetic order is undecided, since the lowest states are too close to rank with confidence.", "The gap depends on the order: in r²SCAN and on the same k-points, another state, with opposed spins and no net moment, has a gap that is 0.05 eV wider.", "Without a U, the gap in r²SCAN of a compound with moments on an open d shell can be several times too narrow."]}, "run_times": {"this_property": ["Our DFT code, r²SCAN single point with Bader charges (12 atoms, 294 k-points, spin-polarised): 14 s on 16 vCPUs (AMD EPYC)."]}}